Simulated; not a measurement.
{"formula": "VMnB2", "space_group": "Amm2", "property": "magnetic ground state among collinear orders", "method": {"name": "r²SCAN", "program": "dft", "known_error": "On metals of V to Ni other than oxides and halides in our tests, it told rightly whether a magnet has a net moment or is an antiferromagnet in 82 of 96, made strong magnets' net moments 14% too large on average, and gave moments to 13 of 22 that have no magnetic order. Its competing phases and elements may have used any of our builds. Put on one zero, their energies agreed within 0.13 meV per atom in nine of ten, but about one magnetic run in fifty ended in another state."}, "notes": ["The moments are spins alone, and a site's is that within a sphere whose radius is about 0.4 of its atom's shortest bond.", "A label such as B1 counts that element's sites, in the structure's order.", "The polarisation is averaged over about 0.1 eV.", "Moments that are too large can reverse the polarisation's sign, as they do in iron.", "In our tests r²SCAN made most magnetic metals' net moments too large, a few by over half. A weak moment can be several times too large, and even a large one may not be real."], "caution": "Some of these results are doubtful; see the notes after them.", "structure": {"cell": {"a": 2.948, "b": 3.037, "c": 7.857}, "sites": [["V", "2a", 0, 0, 0], ["Mn", "2b", 0.5, 0, 0.2906], ["B", "2a", 0, 0, 0.7102], ["B", "2b", 0.5, 0, 0.582]], "relaxed_in": "r²SCAN", "starting_structure": "a calculated one from the Alexandria database"}, "values": {"magnetic_order": "ferromagnetic", "kind_of_order_is_decided_in_this_method": true, "net_moment_μB_per_formula_unit": 2.1, "magnetisation_T": 0.7, "site_moments_μB": {"V": -0.24, "Mn": 2.4, "B1": -0.05}, "spin_polarisation_at_fermi_level_percent": 25, "list_of_orders": [{"order": "parallel spins", "energy_meV_per_magnetic_atom": 0}, {"order": "spins opposed in none of the Mn–Mn pairs at 2.95 Å, none at 3.04 Å and all at 4.21 Å", "energy_meV_per_magnetic_atom": 5.2}, {"order": "spins opposed in half of the Mn–Mn pairs at 2.95 Å, none at 3.04 Å and none at 4.21 Å", "energy_meV_per_magnetic_atom": 25}, {"order": "spins opposed in all of the Mn–Mn pairs at 2.95 Å, none at 3.04 Å and none at 4.21 Å", "energy_meV_per_magnetic_atom": 32}]}, "ground_state": {"method": "r²SCAN", "program": "dft", "energy_above_hull_meV_per_atom": 49}, "notes_on_the_results": {"notes": ["By their coarse meshes of k-points, the list's energies can be several meV off.", "This is the lowest state found from 14 collinear starts. The list's distances and energies, per Mn, are from rougher runs with fewer k-points, on the structure relaxed from parallel spins. With the two compared states relaxed and with the full k-points, the best other state lies 4.4 meV per Mn higher. The list leaves out further states, from +68 up."]}}